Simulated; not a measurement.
{"formula": "Cs4MgCl6", "space_group": "R-3c", "property": "Bader charges", "method": {"name": "r²SCAN+rVV10, with Bader's analysis of the density", "program": "our DFT code", "known_error": "In our tests on over 100 crystals, our DFT code's and VASP's mean charges of an element differed by 0.01 e in the median, and by about 0.3 e at most, in perchlorates, where our DFT code's match a calculation with all the electrons."}, "notes": ["A Bader charge is not an oxidation state: in a salt it's usually smaller, and in an alloy it also counts how the atoms share the space.", "Our own script averages the atoms' charges, and gives any maximum of the density on a bond between two like atoms of a non-metal or metalloid to those atoms.", "The remaining notes are on the crystal's structure and ground state.", "The gap of a halide in r²SCAN+rVV10 is typically 25 to 35% too narrow, by our tests."], "values": {"mean_charges_e": {"Cs": 0.86, "Mg": 1.74, "Cl": -0.86}, "mean_basin_volumes_Å3": {"Cs": 37.7, "Mg": 5.7, "Cl": 34.0}}, "structure": {"cell": {"a": 12.649, "c": 16.354}, "sites": [["Cs", "6a", 0, 0, 0.25], ["Cs", "18e", 0.3615, 0, 0.25], ["Mg", "6b", 0, 0, 0], ["Cl", "36f", 0.018, 0.1735, 0.4099]], "relaxed_in": "r²SCAN+rVV10", "starting_structure": "a calculated one from the Alexandria database"}, "ground_state": {"method": "r²SCAN+rVV10", "program": "our DFT code", "energy_above_hull_meV_per_atom": 21, "magnetic_order": "none"}, "notes_on_the_results": {"notes": ["The basins leave out 5% of the cell, where the density is under 0.001 electrons per bohr³."]}, "run_times": {"this_property": ["Our DFT code, r²SCAN+rVV10 single point with Bader charges (22 atoms, 54 k-points): 14 s on 16 vCPUs (Intel Xeon)."]}}